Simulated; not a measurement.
{"formula": "NiPd2Cu", "space_group": "P4/mmm", "property": "electric field gradients and quadrupole couplings", "method": {"name": "r²SCAN", "program": "our DFT code", "known_error": "In our tests on 74 crystals, none a known magnet or with a U, 83 quadrupole couplings lay typically 10% from the measured ones, but small ones can be far off, and in four salts with nearly degenerate d orbitals Fe's Mössbauer splittings were mostly 1.6 to 3 times too large."}, "notes": ["The gradients are for atoms at rest. Vzz is the tensor's principal value of largest size. A coupling is the size of eQVzz/h, for the isotope's tabulated quadrupole moment Q (Stone, IAEA, INDC(NDS)-0833, 2021).", "The gradient at Pd is what is left of large parts that cancel. In our repeats of gradients over 0.3 × 10²¹ V/m² that passed our other checks, our DFT code's and VASP's sizes differed by over a quarter at 3 of 36 sites of Pd and 12 of 55 of Pt.", "The gradient at Ni is less sure than the known error says. In our repeats of gradients over 0.3 × 10²¹ V/m² that passed our other checks, our DFT code's and VASP's sizes differed by over a quarter at 17 of 48 sites of Ni and 12 of 44 of Ir, against 4% of all others.", "The gradients are those of the magnetic state, whose order, uneven filling of the orbitals or slight distortion can give a site a gradient or an asymmetry that the structure's symmetry forbids. Where it makes a site's atoms differ, the largest is given. An NQR line leaves out the hyperfine field of that order, which would split it.", "The remaining notes are on the crystal's structure and ground state.", "r²SCAN can give a metal moments that are too large, or that the real one lacks, and can choose the wrong order."], "caution": "Some of these results are doubtful; see the notes after them.", "structure": {"cell": {"a": 2.75, "c": 6.934}, "sites": [["Ni", "1a", 0, 0, 0], ["Pd", "2h", 0.5, 0.5, 0.246], ["Cu", "1b", 0, 0, 0.5]], "relaxed_in": "r²SCAN", "starting_structure": "a calculated one from the Alexandria database"}, "values": {"sites": {"Ni": {"Vzz_1e21_V_per_m2": 5.69, "asymmetry": 0.0, "isotope": "61Ni", "quadrupole_coupling_size_MHz": 22.3, "highest_NQR_line_MHz": 11.1}, "Pd": {"Vzz_1e21_V_per_m2": 1.98, "asymmetry": 0.0, "isotope": "105Pd", "quadrupole_coupling_size_MHz": 31.6, "highest_NQR_line_MHz": 9.47}, "Cu": {"Vzz_1e21_V_per_m2": -0.58, "asymmetry": 0.0, "Vzz_axis": "along c", "isotope": "63Cu", "quadrupole_coupling_size_MHz": 3.09, "highest_NQR_line_MHz": 1.54}}}, "ground_state": {"method": "r²SCAN", "program": "our DFT code", "energy_above_hull_meV_per_atom": 31, "magnetic_order": "ferromagnetic", "kind_of_order_is_decided_in_this_method": false}, "notes_on_the_results": {"notes": ["By Löwdin's projections, Cu's d orbitals hold 9.77 electrons, and dxy + dx²−y² − (dxz + dyz)/2 − dz² is +0.01, with z along the axis of Vzz. These counts move charge from anions to cations, so they compare only between sites with like neighbours, and to about 0.03 electron. A positive imbalance makes Vzz more positive, but uneven p orbitals, which aren't counted, often outweigh it.", "At Ni and Pd, a coarser mesh of k-points may change the gradient by up to a quarter, or by 0.04 × 10²¹ V/m² where it is small.", "The remaining notes are on the crystal's structure and ground state.", "The crystal's relaxation moved far from the starting structure.", "The magnetic order is undecided, since the lowest states are too close to rank with confidence."]}, "run_times": {"this_property": ["Our DFT code, r²SCAN single point with electric field gradients, 2 runs (4 atoms, spin-polarised): 41 s (7,056 k-points) and 1.8 min (18,502 k-points) on 16 vCPUs (AMD EPYC).", "Our DFT code, r²SCAN single point (4 atoms, 4,046 k-points, spin-polarised): 89 s on 4 vCPUs (AMD EPYC).", "Together these used 45 vCPU-minutes."]}}